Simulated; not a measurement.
{"formula": "CsNpVO6", "space_group": "Imma", "property": "refractive index and optical absorption", "method": {"name": "r²SCAN by independent particles, moved to HSE06's gap, without excitons, local fields, phonons or spin–orbit coupling", "program": "dft", "known_error": "We have no test on magnets, and in our tests on 54 other crystals with direct gaps over 1.2 eV, it missed the refractive index measured below the gap by 3% on average."}, "notes": ["Spin–orbit coupling, which is left out, splits a partly filled f shell, and may change the gap and this spectrum markedly.", "The onsets share the error of HSE06's gap. We have no test on such magnets, and in our tests on four magnetic dioxides of actinides HSE06 missed the measured gap by 0.3 eV on average.", "The remaining notes are on the crystal's structure and ground state.", "A partly filled 5f shell has several states in r²SCAN, and a calculation can end in one that is up to 0.1 eV per atom above the lowest, with another gap and another ranking of the magnetic orders.", "The ground state's moments on neptunium are the spins alone, without the orbital moments that spin–orbit coupling brings. The real moments on neptunium, and their order, may be quite different, or they may vanish.", "r²SCAN puts the filled 5f levels of neptunium too high and the empty ones too low, so the real gap may be much wider than r²SCAN's, as it was by 1.5 to 2 eV in our tests of three dioxides.", "With spin–orbit coupling a gap in r²SCAN is usually too narrow, so it needn't be nearer the real one than the gap without.", "r²SCAN can choose the wrong magnetic order, or give one to a crystal that really has none."], "caution": "Some of these results are doubtful; see the notes after them.", "values": {"refractive_index_at_long_wavelengths": 2.44, "electronic_permittivity": 5.97, "refractive_index_at_589_nm": 2.71, "refractive_index_at_589_nm_by_polarisation": {"along a": 2.87, "along b": 2.6, "along c": 2.65}, "birefringence_at_long_wavelengths": 0.187, "birefringence_at_589_nm": 0.269, "abbe_number": null, "onset_of_direct_absorption_at_1_per_μm_eV": 2.63, "onset_above_band_gap_eV": 0.7, "onset_of_direct_absorption_at_10_per_μm_eV": 2.93, "direct_absorption_at_589_nm_per_μm": 0.0064, "efficiency_of_an_ideal_solar_cell_0.5_μm_thick_by_direct_absorption_percent": 9.3}, "structure": {"cell": {"a": 7.05, "b": 7.725, "c": 10.42}, "sites": [["Cs", "4e", 0, 0.25, 0.6117], ["Np", "4a", 0, 0, 0], ["V", "4c", 0.25, 0.25, 0.25], ["O", "4e", 0, 0.25, 0.2944], ["O", "4e", 0, 0.25, 0.9189], ["O", "16j", 0.2018, 0.0759, 0.1272]], "relaxed_in": "r²SCAN", "starting_structure": "a calculated one from the Alexandria database"}, "ground_state": {"method": "r²SCAN", "program": "dft", "energy_above_hull_meV_per_atom": 71, "magnetic_order": "antiferromagnetic"}, "notes_on_the_results": {"notes": ["Every transition is moved up by 1.06 eV, which makes the least direct gap 1.97 eV, as in HSE06. The band gap in HSE06 is 1.94 eV, and without phonons nothing is absorbed between the two.", "The transition across r²SCAN's least direct gap is forbidden or nearly so: its Kane energy 2|p|²/m is under 0.01 eV. The first transition at that point whose mean Kane energy is 1 eV or more lies 1.07 eV higher.", "Direct absorption that is under 1 per μm, but can still matter in a thick piece, begins at the least direct gap of 1.97 eV.", "The polarisations' onsets lie close together: their spread, from where one reaches 1 per μm to where all do, is 0.04 eV.", "Up to 9 eV, the mean ε₂, smoothed by 0.1 eV, has a peak of 11 at 3.7 eV.", "Light of 589 nm lies above the direct gap, so the index there is the real part of a complex one, which we haven't tested and which can change fast with the wavelength. The mean index rises by 0.3146 from 656 to 486 nm, for an Abbe number of 5.4, which doesn't count, since the crystal absorbs at or near those wavelengths.", "Sunlight (AM1.5G) offers 16.1 mA/cm² above the band gap of 1.94 eV, of which a film 500 nm thick on a mirror, with no reflection at its front, absorbs 6.3. With only the radiative loss of a perfect absorber with that gap, a film's efficiency would be 9.3%. That is as uncertain as the absorption near the edge.", "The shift exceeds the gap that it corrects, so the strength of the absorption near the edge is uncertain. Where that absorption is strong, the index is uncertain too, even at long wavelengths. In a magnet one shift for all transitions is crude, and those within an ion's own shell, which colour many such crystals, are missing. With Np, spin–orbit coupling could lower the edge by anything from almost nothing to about 1.2 eV, and no value from this spectrum is corrected for that. If p, d or f levels of Np form a band edge, spin–orbit coupling mixes them, which can brighten a weak or forbidden transition, though not one that parity forbids. r²SCAN misplaces the f levels of Np, so the transitions from or to them are unreliable.", "The remaining notes are on the crystal's structure and ground state.", "The ground state's band edges weren't searched for again with spin–orbit coupling, so its gap with that may be too wide."]}, "run_times": {"this_property": ["HSE06 single point with band energies, 2 runs (36 atoms, 18 k-points, bands at 8 k-points, spin-polarised): 5.1 to 7.0 min each on 32 vCPUs (AMD EPYC).", "PBEsol+U single point, 2 runs (36 atoms, 4 k-points, spin-polarised): 9 to 12 s each on 4 vCPUs (AMD EPYC).", "PBEsol+U search for the lowest filling of the orbitals (36 atoms, 4 k-points, spin-polarised, light settings): 33 s on 4 vCPUs (AMD EPYC).", "r²SCAN single point with independent-particle optics, 2 runs (36 atoms, 72 k-points, spin-polarised): 30 s (1 k-point for the optics, 115 empty bands) and 16 min (185 empty bands, k·p interpolation between the k-points) on 16 vCPUs (AMD EPYC).", "Together these used 11 vCPU-hours."]}}